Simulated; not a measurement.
{"material": "amorphous SiO₂/largely crystalline HfO₂ with an oxide layer of 75% Ta and 25% Sn", "family": "dipole layers between amorphous silica and largely crystalline hafnia", "design": {"dopant": "Ta", "codopant": "Sn", "share": 25}, "added_cations_1e14_per_cm2": {"Sn": 1.81, "Ta": 5.44}, "method": "Learned potentials made this structure. NEP89 quenched the two films, and PET-MAD relaxed them, and then, with every mass set to 25 u, melted the middle of the stack at 5000 K, held it at 3200 K for 4.5 ps, cooled it to 1400 K in 9 ps and then to 100 K, and relaxed it. r²SCAN at 500 eV (PAW, Γ point, dipole correction) then relaxed it for up to 12 steps, towards 0.12 eV/Å. Atoms tagged 0 stayed where the potentials put them, and those tagged 2 moved as one body. The undoped stacks' and crystalline oxides' values were calculated beforehand in the DFT code, with the same PAW files. A threshold shift is the vacuum step of a blank, which is the same stack with a layer of HfO₂, less this stack's.", "check_against_measurements": "This method missed its check: for six elements, differences between mean shifts were 0.32 V off, where 0.25 was allowed and predicting no change gives 0.44. That supports a large change's direction, and not its size. The other quantities are unchecked. No measured shift was compared for Sn.", "limits": "There is no silicon channel, gate metal or fixed charge, and the layer was put at the interface by hand. The potentials have no explicit long-range electrostatics. PET-MAD's energies favour large dipoles more than r²SCAN's do, so it probably exaggerates differences between layers. The slab's free faces can set its gap. The melt's height is fixed by an assumed volume for each oxide, which the added thickness mostly repeats.", "note": "This is one small glass. Its step scatters from glass to glass by 0.6 to 1.2 V, depending on the layer, so only the mean of many is a prediction. A state's shares are as the DFT code divides it among the atoms, and another division would give other shares.", "zero_of_the_shifts": "The blank only adds HfO₂ to HfO₂, which should shift nothing, yet its vacuum step lies 0.26 ± 0.05 V from that of the stack with no layer, for an unknown cause. So the zero of these shifts is unsure by about that much, and those from the blank were mostly more negative than the measured ones. This layer's mean shift is negative from the blank and positive from the stack with no layer, so the calculation doesn't show which way it moves a threshold.", "threshold_shift_of_all_cells_V": {"mean": -0.155, "standard_error": 0.073, "cells": 118, "mean_from_the_stack_with_no_layer": 0.145}, "r2SCAN": {"vacuum_step_hafnia_less_silica_eV": -1.865, "slab_gap_eV": 3.605, "highest_filled_state_shares": {"O": 0.96, "Si": 0.03, "Hf": 0.0, "Ta": 0.0, "Sn": 0.01}, "lowest_empty_state_shares": {"O": 0.51, "Si": 0.03, "Hf": 0.08, "Ta": 0.09, "Sn": 0.3}, "threshold_shift_V": 0.238, "largest_force_left_eV_per_angstrom": 0.099, "dopants": {"Sn": {"effective_coordination_number": 4.9, "oxygen_bond_angstrom": 2.039, "share_of_its_oxygens_on_Si": 0.64, "share_of_its_oxygens_on_Hf": 0.36}, "Ta": {"effective_coordination_number": 4.74, "oxygen_bond_angstrom": 1.919, "share_of_its_oxygens_on_Si": 0.4, "share_of_its_oxygens_on_Hf": 0.4}}, "Si_O_Si_bridges": 39, "oxygens_on_one_Si": 18, "O_O_bonds": 0}, "structure_from_the_learned_potentials": {"cell_angstrom": [10.5, 10.5, 30.0], "elements": "O O O Si O Si Si Si O O O O O O Si O Si Si O O O O O O Si O Si O O Si Si Si O Si O O O Si Si O O O O O O O O Si O O O Si O Si O O O O O O Si O Si O Si O Si O Si O Si O O O O O O O Hf O O O O O O Hf Hf Hf O Hf O Hf O O Hf O O O O O O O O O O Hf O O Hf O O O O Hf O Hf Hf O O O O Hf O Hf O O Hf O O O Hf Hf O O Hf Hf Hf Hf O Hf Hf O O Hf O O O O Ta Sn O Ta Ta O O O O O O O O Ta Ta O O O Ta O Sn O O", "tags": "101000111111111001111000110001010101111100111011101011100000001001110000112112112122122211111222121211211222112211112222212112211111212222212221111111111111111111111111111", "positions_angstrom": [[5.308, 7.293, 11.64], [4.009, 0.845, 5.917], [0.48, 4.33, 12.627], [4.506, 9.771, 6.032], [3.148, 3.468, 6.384], [2.521, 4.906, 6.98], [2.929, 5.314, 9.896], [8.525, 2.985, 9.305], [2.596, 6.806, 10.371], [8.056, 7.6, 12.138], [4.925, 1.714, 10.976], [9.753, 9.465, 12.602], [0.669, 8.269, 10.333], [5.634, 4.998, 13.706], [6.906, 5.408, 17.412], [4.399, 2.02, 8.277], [7.486, 9.611, 6.223], [3.322, 2.16, 14.21], [7.394, 3.503, 15.161], [2.835, 5.748, 12.762], [6.9, 2.597, 9.469], [7.993, 0.663, 6.082], [10.472, 0.589, 6.466], [8.596, 8.468, 5.809], [5.524, 1.55, 9.474], [7.088, 5.746, 10.536], [9.773, 7.464, 6.364], [3.448, 8.718, 5.32], [9.188, 4.302, 8.494], [1.734, 4.782, 13.528], [3.411, 1.947, 6.979], [8.236, 6.05, 11.685], [0.634, 7.739, 5.475], [0.065, 4.373, 11.049], [2.069, 1.305, 7.637], [2.765, 0.874, 13.362], [0.786, 7.279, 12.618], [8.412, 9.154, 11.699], [1.746, 7.759, 11.36], [8.051, 5.12, 13.005], [2.666, 6.396, 6.272], [0.243, 10.16, 8.862], [8.736, 8.98, 10.086], [1.558, 4.447, 10.27], [9.652, 5.728, 10.945], [9.349, 5.873, 6.292], [5.831, 10.398, 9.492], [0.09, 8.439, 13.537], [2.807, 8.773, 12.048], [8.902, 1.745, 8.36], [4.909, 2.151, 14.065], [9.834, 4.478, 7.005], [4.512, 5.202, 10.447], [7.025, 4.004, 13.667], [9.537, 3.146, 10.623], [1.863, 9.152, 7.16], [10.144, 7.732, 7.941], [6.03, 9.548, 5.45], [9.42, 3.087, 6.2], [0.948, 4.583, 7.154], [9.185, 1.55, 6.76], [3.348, 5.159, 8.338], [5.638, 6.407, 10.291], [7.209, 9.273, 7.786], [2.166, 7.961, 6.046], [8.069, 4.322, 17.788], [10.116, 8.74, 9.256], [7.075, 2.765, 12.648], [1.078, 0.036, 7.522], [4.611, 9.432, 7.629], [5.838, 8.989, 8.584], [5.655, 7.423, 8.972], [3.111, 2.285, 18.556], [3.0, 7.956, 20.427], [1.699, 4.32, 24.627], [5.668, 4.352, 17.114], [5.822, 7.74, 21.086], [4.138, 0.811, 24.677], [9.761, 0.972, 18.98], [8.946, 5.848, 19.83], [1.734, 2.574, 22.671], [9.665, 7.791, 14.683], [1.698, 0.82, 24.624], [6.951, 7.815, 24.628], [8.129, 0.529, 20.154], [5.576, 4.315, 23.154], [0.327, 4.317, 23.152], [8.244, 6.064, 24.252], [0.644, 4.322, 21.006], [7.038, 2.46, 20.547], [2.994, 9.835, 18.728], [2.192, 6.056, 20.568], [0.323, 4.023, 17.064], [4.141, 4.313, 24.678], [5.575, 0.813, 23.155], [9.388, 0.816, 24.68], [2.732, 4.505, 17.339], [1.736, 9.565, 22.67], [1.406, 5.501, 14.955], [9.391, 4.315, 24.677], [8.488, 1.543, 17.577], [0.574, 7.739, 20.962], [9.707, 2.568, 22.862], [5.734, 2.458, 18.929], [8.599, 8.671, 17.806], [8.242, 9.563, 24.253], [9.712, 9.568, 22.864], [4.459, 2.563, 22.864], [6.905, 9.505, 20.574], [10.121, 6.798, 17.13], [6.986, 6.066, 22.669], [9.71, 6.066, 22.858], [3.078, 0.836, 20.797], [4.212, 4.182, 18.651], [3.209, 4.123, 20.502], [9.892, 4.317, 18.985], [8.241, 2.565, 24.255], [4.46, 9.562, 22.862], [6.987, 9.56, 22.671], [6.95, 4.317, 24.625], [1.7, 7.814, 24.621], [4.405, 0.746, 19.315], [1.736, 6.062, 22.665], [9.876, 7.669, 19.188], [5.813, 0.931, 16.631], [4.461, 6.063, 22.862], [0.324, 0.819, 23.154], [5.73, 0.85, 21.031], [0.511, 0.875, 20.989], [6.231, 4.352, 20.892], [1.763, 9.606, 20.473], [1.895, 2.564, 20.649], [9.392, 7.814, 24.674], [5.488, 9.542, 19.163], [0.327, 7.814, 23.149], [5.579, 7.813, 23.155], [2.991, 6.062, 24.25], [2.99, 2.565, 24.253], [4.14, 7.812, 24.678], [7.089, 6.251, 20.56], [2.992, 9.562, 24.252], [6.984, 2.564, 22.672], [6.947, 0.814, 24.625], [4.011, 8.049, 18.485], [2.525, 7.314, 17.173], [7.332, 10.293, 11.963], [3.851, 6.081, 19.164], [4.179, 7.715, 14.281], [1.618, 2.523, 17.195], [5.954, 1.136, 12.575], [7.361, 6.373, 16.192], [3.101, 9.583, 13.825], [1.368, 5.919, 16.835], [0.193, 9.57, 19.152], [7.324, 9.163, 15.346], [1.312, 9.172, 14.303], [8.842, 2.922, 19.962], [2.649, 3.487, 13.645], [8.28, 8.086, 20.404], [5.204, 10.044, 13.701], [2.726, 2.148, 15.731], [5.49, 9.824, 15.713], [8.464, 7.899, 16.136], [5.219, 8.416, 16.89], [0.648, 2.61, 19.07], [3.561, 9.972, 15.627], [4.547, 6.396, 13.106], [6.426, 6.311, 18.655], [7.001, 2.59, 16.887], [0.59, 1.038, 17.205], [0.949, 5.935, 18.961]]}, "structure_after_r2SCAN": {"cell_angstrom": [10.5, 10.5, 30.0], "elements": "O O O Si O Si Si Si O O O O O O Si O Si Si O O O O O O Si O Si O O Si Si Si O Si O O O Si Si O O O O O O O O Si O O O Si O Si O O O O O O Si O Si O Si O Si O Si O Si O O O O O O O Hf O O O O O O Hf Hf Hf O Hf O Hf O O Hf O O O O O O O O O O Hf O O Hf O O O O Hf O Hf Hf O O O O Hf O Hf O O Hf O O O Hf Hf O O Hf Hf Hf Hf O Hf Hf O O Hf O O O O Ta Sn O Ta Ta O O O O O O O O Ta Ta O O O Ta O Sn O O", "tags": "101000111111111001111000110001010101111100111011101011100000001001110000112112112122122211111222121211211222112211112222212112211111212222212221111111111111111111111111111", "positions_angstrom": [[5.389, 7.207, 11.63], [4.009, 0.845, 5.917], [0.528, 4.257, 12.594], [4.506, 9.771, 6.032], [3.148, 3.468, 6.384], [2.521, 4.906, 6.98], [2.974, 5.24, 9.898], [8.524, 2.982, 9.3], [2.631, 6.726, 10.35], [8.118, 7.495, 12.14], [4.929, 1.685, 10.968], [9.807, 9.355, 12.634], [0.786, 8.293, 10.294], [5.749, 4.863, 13.653], [6.986, 5.119, 17.307], [4.399, 2.02, 8.277], [7.486, 9.611, 6.223], [3.413, 2.041, 14.123], [7.528, 3.302, 15.049], [2.927, 5.64, 12.739], [6.894, 2.601, 9.449], [7.993, 0.663, 6.082], [10.472, 0.589, 6.466], [8.596, 8.468, 5.809], [5.526, 1.548, 9.46], [7.152, 5.7, 10.467], [9.773, 7.464, 6.364], [3.448, 8.718, 5.32], [9.188, 4.302, 8.494], [1.825, 4.648, 13.456], [3.411, 1.947, 6.979], [8.303, 5.968, 11.626], [0.634, 7.739, 5.475], [0.115, 4.31, 11.018], [2.069, 1.305, 7.637], [2.85, 0.742, 13.307], [0.862, 7.192, 12.56], [8.475, 9.053, 11.72], [1.816, 7.704, 11.322], [8.144, 4.985, 12.912], [2.666, 6.396, 6.272], [0.243, 10.16, 8.862], [8.8, 8.891, 10.113], [1.617, 4.359, 10.26], [9.732, 5.684, 10.894], [9.349, 5.873, 6.292], [5.842, 10.394, 9.496], [0.179, 8.32, 13.523], [2.918, 8.655, 12.026], [8.902, 1.745, 8.36], [5.0, 2.051, 14.002], [9.834, 4.478, 7.005], [4.569, 5.145, 10.423], [7.129, 3.862, 13.576], [9.556, 3.11, 10.604], [1.863, 9.152, 7.16], [10.144, 7.732, 7.941], [6.03, 9.548, 5.45], [9.42, 3.087, 6.2], [0.948, 4.583, 7.154], [9.185, 1.55, 6.76], [3.348, 5.159, 8.338], [5.69, 6.361, 10.254], [7.209, 9.273, 7.786], [2.166, 7.961, 6.046], [8.152, 4.044, 17.698], [10.168, 8.722, 9.26], [7.149, 2.64, 12.539], [1.078, 0.036, 7.522], [4.611, 9.432, 7.629], [5.838, 8.989, 8.584], [5.655, 7.423, 8.972], [3.217, 2.048, 18.476], [3.076, 7.711, 20.351], [1.794, 4.058, 24.536], [5.755, 4.058, 16.994], [5.906, 7.478, 20.99], [4.233, 0.549, 24.586], [9.854, 0.719, 18.879], [9.019, 5.581, 19.755], [1.83, 2.311, 22.579], [9.81, 7.592, 14.661], [1.793, 0.558, 24.532], [7.046, 7.552, 24.537], [8.196, 0.262, 20.013], [5.671, 4.052, 23.063], [0.423, 4.055, 23.06], [8.339, 5.801, 24.16], [0.728, 4.059, 20.927], [7.131, 2.191, 20.446], [3.062, 9.595, 18.656], [2.279, 5.806, 20.48], [0.407, 3.78, 16.976], [4.236, 4.051, 24.587], [5.671, 0.55, 23.064], [9.484, 0.554, 24.588], [2.812, 4.29, 17.302], [1.832, 9.303, 22.578], [1.506, 5.317, 14.902], [9.487, 4.053, 24.586], [8.613, 1.315, 17.463], [0.65, 7.477, 20.872], [9.802, 2.306, 22.77], [5.846, 2.175, 18.823], [8.661, 8.415, 17.716], [8.337, 9.301, 24.162], [9.807, 9.306, 22.773], [4.554, 2.301, 22.773], [6.979, 9.248, 20.477], [10.169, 6.51, 17.084], [7.081, 5.804, 22.577], [9.805, 5.803, 22.767], [3.157, 0.59, 20.725], [4.312, 3.955, 18.576], [3.293, 3.879, 20.414], [9.965, 4.062, 18.899], [8.336, 2.303, 24.163], [4.556, 9.3, 22.77], [7.082, 9.297, 22.579], [7.046, 4.055, 24.533], [1.795, 7.552, 24.53], [4.48, 0.497, 19.245], [1.832, 5.8, 22.574], [9.94, 7.415, 19.108], [6.002, 0.645, 16.465], [4.556, 5.801, 22.77], [0.42, 0.556, 23.063], [5.819, 0.59, 20.945], [0.593, 0.63, 20.892], [6.304, 4.078, 20.803], [1.843, 9.356, 20.382], [1.977, 2.32, 20.56], [9.487, 7.551, 24.583], [5.555, 9.297, 19.079], [0.423, 7.552, 23.058], [5.674, 7.55, 23.063], [3.087, 5.8, 24.159], [3.086, 2.302, 24.161], [4.236, 7.55, 24.587], [7.166, 5.984, 20.469], [3.087, 9.299, 24.161], [7.079, 2.301, 22.58], [7.043, 0.552, 24.533], [4.081, 7.81, 18.396], [2.579, 7.085, 17.121], [7.402, 10.198, 11.972], [3.946, 5.846, 19.09], [4.358, 7.599, 14.261], [1.708, 2.292, 17.116], [6.002, 1.034, 12.51], [7.448, 6.083, 16.098], [3.188, 9.47, 13.786], [1.438, 5.679, 16.778], [0.264, 9.311, 19.078], [7.384, 8.818, 15.197], [1.402, 9.059, 14.276], [8.942, 2.647, 19.882], [2.707, 3.328, 13.515], [8.345, 7.822, 20.299], [5.263, 9.92, 13.621], [2.833, 2.013, 15.643], [5.592, 9.532, 15.609], [8.544, 7.622, 16.058], [5.313, 8.142, 16.828], [0.738, 2.374, 18.978], [3.666, 9.777, 15.603], [4.654, 6.267, 13.076], [6.493, 5.992, 18.565], [7.12, 2.334, 16.744], [0.726, 0.782, 17.127], [1.027, 5.662, 18.892]]}, "run_times": ["melt and quench of 2 cells with the learned potential PET-MAD, 64 runs (171 atoms): 2,475 to 5,397 s each on 4 vCPUs (AMD EPYC, Intel Xeon).", "r²SCAN relaxation, 128 runs (171 atoms): 139 to 2,448 s each on 16 vCPUs (AMD EPYC, Intel Xeon).", "HSE06 single point, 4 runs (171 atoms): 484 to 1,053 s each on 16 vCPUs (AMD EPYC, Intel Xeon)."]}